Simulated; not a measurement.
{"material": "amorphous SiO₂/largely crystalline HfO₂ with an oxide layer of 50% Al and 50% Lu", "family": "dipole layers between amorphous silica and largely crystalline hafnia", "design": {"dopant": "Al", "codopant": "Lu", "share": 50}, "added_cations_1e14_per_cm2": {"Al": 3.63, "Lu": 3.63}, "method": "Learned potentials made this structure. NEP89 quenched the two films, and PET-MAD relaxed them, and then, with every mass set to 25 u, melted the middle of the stack at 5000 K, held it at 3200 K for 4.5 ps, cooled it to 1400 K in 9 ps and then to 100 K, and relaxed it. r²SCAN at 500 eV (PAW, Γ point, dipole correction) then relaxed it for up to 12 steps, towards 0.12 eV/Å. Atoms tagged 0 stayed where the potentials put them, and those tagged 2 moved as one body. The undoped stacks' and crystalline oxides' values were calculated beforehand in the DFT code, with the same PAW files. A threshold shift is the vacuum step of a blank, which is the same stack with a layer of HfO₂, less this stack's.", "check_against_measurements": "This method missed its check: for six elements, differences between mean shifts were 0.32 V off, where 0.25 was allowed and predicting no change gives 0.44. That supports a large change's direction, and not its size. The other quantities are unchecked. Measured with Al alone, in other stacks: +40 mV for each 10¹⁴/cm² (Suarez-Segovia et al., IEEE Electron Device Letters), and +0.12 V for 0.56 nm of its oxide (Zheng et al., IEEE Transactions on Electron Devices, 2022). No measured shift was compared for Lu.", "limits": "There is no silicon channel, gate metal or fixed charge, and the layer was put at the interface by hand. The potentials have no explicit long-range electrostatics. PET-MAD's energies favour large dipoles more than r²SCAN's do, so it probably exaggerates differences between layers. The slab's free faces can set its gap. The melt's height is fixed by an assumed volume for each oxide, which the added thickness mostly repeats.", "note": "This is one small glass. Its step scatters from glass to glass by 0.6 to 1.2 V, depending on the layer, so only the mean of many is a prediction. A state's shares are as the DFT code divides it among the atoms, and another division would give other shares.", "zero_of_the_shifts": "The blank only adds HfO₂ to HfO₂, which should shift nothing, yet its vacuum step lies 0.26 ± 0.05 V from that of the stack with no layer, for an unknown cause. So the zero of these shifts is unsure by about that much, and those from the blank were mostly more negative than the measured ones. This layer's mean shift is negative from the blank and positive from the stack with no layer, so the calculation doesn't show which way it moves a threshold.", "threshold_shift_of_all_cells_V": {"mean": -0.135, "standard_error": 0.084, "cells": 128, "mean_from_the_stack_with_no_layer": 0.13}, "r2SCAN": {"vacuum_step_hafnia_less_silica_eV": -0.681, "slab_gap_eV": 4.036, "highest_filled_state_shares": {"O": 0.94, "Si": 0.01, "Hf": 0.01, "Lu": 0.0, "Al": 0.05}, "lowest_empty_state_shares": {"O": 0.6, "Si": 0.27, "Hf": 0.08, "Lu": 0.04, "Al": 0.01}, "threshold_shift_V": -0.585, "largest_force_left_eV_per_angstrom": 0.066, "dopants": {"Al": {"effective_coordination_number": 4.15, "oxygen_bond_angstrom": 1.794, "share_of_its_oxygens_on_Si": 0.4, "share_of_its_oxygens_on_Hf": 0.53}, "Lu": {"effective_coordination_number": 5.78, "oxygen_bond_angstrom": 2.204, "share_of_its_oxygens_on_Si": 0.23, "share_of_its_oxygens_on_Hf": 0.82}}, "Si_O_Si_bridges": 44, "oxygens_on_one_Si": 9, "O_O_bonds": 0}, "structure_from_the_learned_potentials": {"cell_angstrom": [10.5, 10.5, 29.0], "elements": "O O Si O O O O O O Si Si O Si Si Si O O O Si O O O Si O O O Si Si O O Si O O O Si O Si O O Si O O O O O Si O Si O Si Si O O Si Si Si O O O O O Si O O O O Si Si O O O O Hf O O Hf Hf O O Hf O O O Hf O O O O O O O O O Hf O O O Hf Hf O O Hf O Hf O O Hf O Hf O Hf O O O Hf O Hf Hf O O O O O Hf Hf O Hf Hf Hf Hf O O O O O O Hf O O O O Hf O O O O O Lu Lu Lu O O O Al O Lu Al O O Al O Al O O", "tags": "01111011100000101111101111100001011011100010001001100011011011101101010121122121111122211211222211222111122221212111122222112112111111221122222211111111111111111111", "positions_angstrom": [[4.499, 5.243, 8.217], [1.974, 2.6, 9.94], [4.604, 3.857, 11.949], [5.333, 7.612, 11.966], [2.85, 8.51, 11.989], [5.368, 9.921, 8.047], [4.004, 9.86, 13.847], [9.609, 0.046, 10.635], [8.239, 8.15, 10.423], [0.792, 3.009, 8.868], [7.914, 2.068, 6.593], [8.447, 5.785, 8.727], [2.76, 0.124, 5.853], [0.438, 2.083, 6.083], [7.649, 6.673, 9.961], [2.792, 8.955, 5.44], [9.117, 8.98, 15.572], [6.112, 6.796, 9.404], [6.22, 6.314, 12.549], [8.86, 9.524, 12.917], [0.066, 8.139, 11.424], [0.823, 3.657, 5.698], [4.042, 8.065, 10.981], [6.109, 1.084, 10.074], [7.426, 0.432, 14.651], [8.123, 1.87, 11.642], [2.001, 2.197, 11.535], [3.788, 9.513, 8.24], [1.086, 4.467, 8.149], [6.609, 2.054, 5.588], [2.963, 7.455, 6.27], [3.631, 6.69, 10.256], [4.731, 3.863, 5.963], [5.008, 5.112, 12.977], [4.824, 5.812, 9.631], [4.02, 1.155, 5.434], [10.004, 7.614, 15.92], [7.308, 5.878, 11.382], [6.053, 0.243, 12.625], [8.201, 5.135, 7.27], [9.337, 1.757, 5.84], [6.716, 5.608, 6.701], [0.409, 2.067, 11.961], [8.079, 3.522, 7.297], [2.84, 0.066, 7.472], [6.01, 0.874, 8.463], [4.947, 4.464, 10.505], [5.057, 2.26, 6.121], [9.622, 5.495, 6.499], [9.618, 1.658, 10.984], [6.529, 1.43, 11.615], [3.342, 8.028, 7.747], [1.396, 0.926, 5.393], [5.08, 5.308, 6.688], [2.673, 9.918, 12.914], [5.693, 10.455, 14.247], [7.493, 1.018, 7.784], [2.634, 0.752, 11.984], [9.901, 0.822, 14.96], [1.676, 6.366, 6.287], [7.048, 6.398, 13.904], [8.878, 10.17, 14.428], [9.894, 2.681, 9.714], [4.261, 6.503, 5.89], [3.899, 9.282, 9.89], [8.349, 3.997, 15.758], [0.707, 5.04, 6.637], [9.303, 9.083, 11.355], [0.707, 1.94, 7.665], [3.083, 3.292, 12.178], [5.08, 1.998, 7.734], [5.692, 2.698, 12.208], [9.036, 4.809, 22.068], [3.978, 0.071, 18.017], [9.205, 7.57, 19.492], [3.784, 2.222, 23.174], [7.284, 2.223, 23.176], [3.948, 2.514, 17.566], [5.533, 6.172, 23.549], [2.071, 9.188, 18.055], [2.04, 10.355, 19.831], [5.43, 7.588, 19.795], [7.102, 5.245, 17.941], [7.347, 6.546, 19.488], [0.28, 8.946, 21.792], [9.037, 3.367, 23.598], [3.784, 8.945, 21.789], [2.767, 9.744, 16.164], [5.352, 6.612, 15.974], [3.788, 6.223, 21.59], [5.419, 5.066, 19.883], [0.429, 8.023, 17.222], [7.278, 8.944, 21.791], [9.029, 10.058, 22.075], [7.282, 6.225, 21.59], [9.03, 0.923, 23.548], [2.102, 5.174, 20.023], [0.342, 6.294, 19.476], [5.532, 10.061, 22.078], [7.289, 3.695, 21.782], [2.033, 3.364, 23.592], [0.213, 1.292, 19.446], [5.557, 10.368, 20.02], [4.091, 8.259, 15.58], [9.014, 5.117, 19.894], [0.285, 6.226, 21.589], [5.537, 4.811, 22.067], [5.533, 0.926, 23.555], [0.281, 7.468, 23.178], [9.072, 10.384, 19.885], [3.783, 7.469, 23.178], [7.148, 7.957, 18.018], [9.028, 8.613, 23.603], [5.478, 2.408, 19.694], [7.237, 5.713, 15.809], [1.971, 7.609, 19.348], [5.476, 3.862, 18.204], [0.283, 2.222, 23.172], [2.032, 6.169, 23.545], [3.787, 3.693, 21.78], [2.033, 0.923, 23.545], [0.28, 0.974, 21.589], [3.686, 5.036, 17.774], [7.294, 1.292, 19.476], [7.279, 7.469, 23.18], [0.503, 4.997, 17.947], [1.946, 3.593, 17.406], [2.032, 10.056, 22.073], [5.585, 9.104, 18.468], [3.71, 6.379, 19.419], [3.891, 8.017, 17.715], [9.058, 2.396, 19.561], [1.963, 2.419, 19.261], [0.058, 2.511, 17.384], [3.79, 0.974, 21.591], [2.032, 8.612, 23.601], [3.729, 1.38, 19.526], [2.987, 6.846, 14.819], [7.28, 0.975, 21.592], [0.285, 3.694, 21.778], [5.53, 8.616, 23.607], [2.036, 4.808, 22.067], [9.033, 6.171, 23.547], [5.535, 3.369, 23.593], [0.377, 0.042, 17.739], [1.998, 4.516, 15.516], [2.089, 1.803, 16.1], [8.928, 9.151, 18.098], [4.116, 5.074, 15.326], [9.032, 3.964, 17.955], [8.902, 6.601, 16.494], [0.247, 7.024, 14.656], [5.767, 3.982, 15.999], [0.467, 1.167, 16.278], [5.848, 9.104, 15.163], [7.08, 2.312, 15.756], [1.181, 7.746, 12.662], [7.156, 10.484, 17.963], [1.34, 9.352, 13.586], [3.642, 0.981, 16.406], [1.564, 6.05, 12.738], [1.526, 5.85, 14.432], [5.083, 1.162, 15.285], [7.155, 2.607, 17.833]]}, "structure_after_r2SCAN": {"cell_angstrom": [10.5, 10.5, 29.0], "elements": "O O Si O O O O O O Si Si O Si Si Si O O O Si O O O Si O O O Si Si O O Si O O O Si O Si O O Si O O O O O Si O Si O Si Si O O Si Si Si O O O O O Si O O O O Si Si O O O O Hf O O Hf Hf O O Hf O O O Hf O O O O O O O O O Hf O O O Hf Hf O O Hf O Hf O O Hf O Hf O Hf O O O Hf O Hf Hf O O O O O Hf Hf O Hf Hf Hf Hf O O O O O O Hf O O O O Hf O O O O O Lu Lu Lu O O O Al O Lu Al O O Al O Al O O", "tags": "01111011100000101111101111100001011011100010001001100011011011101101010121122121111122211211222211222111122221212111122222112112111111221122222211111111111111111111", "positions_angstrom": [[4.499, 5.243, 8.217], [2.008, 2.635, 9.895], [4.681, 3.954, 11.895], [5.322, 7.749, 11.853], [2.793, 8.557, 11.911], [5.368, 9.921, 8.047], [4.036, 9.888, 13.656], [9.593, 0.173, 10.487], [8.2, 8.26, 10.262], [0.792, 3.009, 8.868], [7.914, 2.068, 6.593], [8.447, 5.785, 8.727], [2.76, 0.124, 5.853], [0.438, 2.083, 6.083], [7.645, 6.756, 9.858], [2.792, 8.955, 5.44], [9.088, 9.176, 15.336], [6.106, 6.882, 9.3], [6.246, 6.492, 12.414], [8.769, 9.67, 12.718], [0.03, 8.296, 11.253], [0.823, 3.657, 5.698], [3.993, 8.109, 10.926], [6.124, 1.157, 10.054], [7.341, 0.557, 14.507], [8.153, 1.938, 11.643], [2.051, 2.287, 11.488], [3.788, 9.513, 8.24], [1.086, 4.467, 8.149], [6.609, 2.054, 5.588], [2.963, 7.455, 6.27], [3.633, 6.716, 10.219], [4.731, 3.863, 5.963], [5.084, 5.263, 12.87], [4.849, 5.876, 9.588], [4.02, 1.155, 5.434], [9.972, 7.802, 15.656], [7.306, 5.976, 11.269], [6.007, 0.324, 12.537], [8.201, 5.135, 7.27], [9.337, 1.757, 5.84], [6.716, 5.608, 6.701], [0.458, 2.127, 11.917], [8.079, 3.522, 7.297], [2.84, 0.066, 7.472], [6.01, 0.874, 8.463], [5.041, 4.529, 10.453], [5.057, 2.26, 6.121], [9.622, 5.495, 6.499], [9.639, 1.745, 10.957], [6.556, 1.512, 11.582], [3.342, 8.028, 7.747], [1.396, 0.926, 5.393], [5.08, 5.308, 6.688], [2.657, 10.0, 12.767], [5.624, 10.652, 14.178], [7.493, 1.018, 7.784], [2.716, 0.852, 11.88], [9.796, 1.053, 14.654], [1.676, 6.366, 6.287], [7.138, 6.794, 13.679], [8.803, 10.351, 14.202], [9.896, 2.776, 9.705], [4.261, 6.503, 5.89], [3.858, 9.341, 9.87], [8.284, 4.288, 15.363], [0.707, 5.04, 6.637], [9.255, 9.21, 11.18], [0.707, 1.94, 7.665], [3.152, 3.392, 12.114], [5.08, 1.998, 7.734], [5.781, 2.817, 12.198], [8.984, 5.238, 21.654], [3.878, 0.377, 17.632], [9.142, 7.972, 19.139], [3.732, 2.651, 22.76], [7.232, 2.652, 22.762], [3.887, 2.831, 17.199], [5.481, 6.6, 23.135], [2.007, 9.543, 17.743], [1.99, 10.745, 19.459], [5.421, 7.989, 19.305], [7.017, 5.571, 17.594], [7.304, 6.946, 19.08], [0.228, 9.375, 21.378], [8.985, 3.796, 23.184], [3.732, 9.374, 21.375], [2.62, 10.025, 15.823], [5.252, 6.889, 15.535], [3.736, 6.652, 21.176], [5.339, 5.458, 19.49], [0.4, 8.226, 16.945], [7.226, 9.373, 21.377], [8.976, 10.487, 21.661], [7.23, 6.654, 21.176], [8.977, 1.352, 23.134], [2.054, 5.56, 19.603], [0.298, 6.694, 19.054], [5.48, 10.49, 21.664], [7.236, 4.124, 21.368], [1.981, 3.794, 23.178], [0.133, 1.675, 19.063], [5.52, 10.732, 19.552], [3.902, 8.452, 15.32], [8.97, 5.522, 19.475], [0.232, 6.655, 21.175], [5.484, 5.24, 21.653], [5.481, 1.355, 23.141], [0.229, 7.897, 22.764], [9.016, 10.785, 19.498], [3.73, 7.898, 22.764], [7.151, 8.281, 17.539], [8.976, 9.042, 23.189], [5.423, 2.782, 19.332], [7.164, 5.989, 15.522], [1.921, 8.005, 19.059], [5.411, 4.201, 17.859], [0.23, 2.651, 22.758], [1.98, 6.598, 23.131], [3.734, 4.122, 21.366], [1.98, 1.352, 23.131], [0.228, 1.403, 21.175], [3.628, 5.359, 17.378], [7.242, 1.657, 19.084], [7.227, 7.898, 22.765], [0.474, 5.31, 17.583], [1.873, 3.89, 17.096], [1.98, 10.486, 21.659], [5.587, 9.476, 17.911], [3.667, 6.768, 19.02], [3.775, 8.294, 17.382], [8.998, 2.794, 19.194], [1.906, 2.763, 18.906], [-0.024, 2.804, 17.029], [3.738, 1.403, 21.177], [1.98, 9.041, 23.187], [3.695, 1.717, 19.127], [2.797, 7.025, 14.554], [7.228, 1.404, 21.178], [0.232, 4.124, 21.364], [5.477, 9.045, 23.193], [1.984, 5.238, 21.653], [8.98, 6.6, 23.133], [5.483, 3.798, 23.179], [0.305, 0.339, 17.38], [1.887, 4.666, 15.179], [2.008, 2.076, 15.762], [8.905, 9.517, 17.733], [4.004, 5.291, 15.052], [8.992, 4.336, 17.575], [8.917, 6.741, 16.216], [0.168, 7.255, 14.33], [5.733, 4.288, 15.662], [0.395, 1.455, 15.933], [5.616, 9.554, 15.446], [7.037, 2.612, 15.405], [1.065, 7.88, 12.547], [7.164, 10.855, 17.553], [1.274, 9.541, 13.4], [3.542, 1.268, 16.057], [1.429, 6.167, 12.457], [1.388, 5.968, 14.137], [4.962, 1.493, 14.93], [7.1, 2.956, 17.462]]}, "run_times": ["melt and quench of 2 cells with the learned potential PET-MAD, 64 runs (164 atoms): 1,995 to 9,779 s each on 4 vCPUs (AMD EPYC, Intel Xeon).", "r²SCAN relaxation, 128 runs (164 atoms): 112 to 1,323 s each on 16 vCPUs (AMD EPYC, Intel Xeon).", "HSE06 single point, 4 runs (164 atoms): 465 to 847 s each on 16 vCPUs (AMD EPYC, Intel Xeon)."]}